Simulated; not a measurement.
{"material": "LiPd2Sn", "space_group": "Fm-3m (225)", "method": "Plane-wave PAW DFT in our DFT code, on a perfect, fully ordered crystal, which may really be disordered, or stable only at another pressure or temperature. The main method, r²SCAN, relaxed it at 0 K within its space group, and searched its primitive cell for a lower electronic or magnetic state. Its Fermi surface is in r²SCAN, PBEsol, LAK (the meta-GGA of Lebeda, Aschebrock and Kümmel), HSE06 and r²SCAN with spin–orbit coupling, all from that structure and any moments, with no further search. Spin–orbit coupling is left out unless it's named. The interpolated bands were cut into sheets at a row of energies, for a thermal mean at 295 K, and Chambers's formula was summed over the electrons' semiclassical orbits on them, without magnetic breakdown. Except in any section on phonons, the scattering isn't calculated. Every state is assumed to have either the same mean free path λ or the same relaxation time, whose size then cancels from the weak-field Hall coefficient.", "definitions": "The Hall tensor R is that of E = (R B) × J, and is negative for electrons. Its mean is a third of its trace. The Hall density is 1/|eR|, from that mean, and counts the carriers only for a single round pocket. ρλ is the resistivity times an equal path, and its mean is that of the mean conductivity. The Hall mobility is the size of the mean R over the mean resistivity, so in an anisotropic metal it mixes directions. It's left out where the anisotropy is extreme, or puts it above the mobility for every choice of axes. The ballistic conductance is per area of the named plane. x lies along a, y in the plane of a and b, and z at right angles to both.", "tests": "Our tests, as shares of a Hall tensor's largest component (or of 0.5e-10 m³/C, if that is more), for assumed scattering: in the main method, finer meshes and sheets moved about 4,000 metals' tensors at 0 K by a median 0.3%, about one in 100 by over 10%, and the worst by 56%. Our own sum over the triangles stands in for the orbits where the usual sheets failed, where ρλ differs over tenfold between directions, or where the tensors at 0 and 295 K lie very far apart. In PBEsol, VASP with BoltzTraP2 repeated 131 cells of up to 8 atoms within a median 2.5% for equal paths and 5% for equal times, though a tenth were over about 20% off, and the worst 73%. The finer settings moved the mean transverse magnetoresistance at 100 T nm by a median 0.3% of itself and up to 20%, where it's over 0.001%. HSE06's k-mesh is twice as coarse as the others', and neither it nor the phonons' meshes were tested.", "lab_check": "Our Hall coefficients missed their lab check, which was fixed beforehand for equal paths. In 15 nonmagnetic compounds at room temperature, two of them silicides and none an aluminide, the main method's differed from the measured ones by a median 59%, with one sign wrong, and 5 of 14 elements' signs were wrong too. For equal times the compounds' differed by 57%, with no sign wrong. With the phonons' own scattering they differed by 39%, with no sign wrong, in the 14 that gave a value. Most of the measurements are of films or were read off figures, and three doubtful ones were left out. Other studies of three of our worst misses, which we looked for only afterwards, differ from those used by up to tenfold and lie nearer to ours, so these figures may overstate our errors up to twofold.", "series": ["Crystals in Fm-3m with 2 Pd, 1 Sn and 1 X in the primitive cell: Hall coefficients", "Crystals in Fm-3m with 1 Li, 1 Sn and 2 X in the primitive cell: Hall coefficients", "Crystals in Fm-3m with 1 Li, 2 Pd and 1 X in the primitive cell: Hall coefficients"], "doubts": ["Some of these results are doubtful; see the notes after them."], "with_the_phonons'_scattering": {"method": "The linearised Boltzmann equation was solved at 295 K, at each functional's own 0 K lattice and without spin–orbit coupling, with harmonic phonons and their couplings from density-functional perturbation theory. It leaves out thermal expansion, anharmonicity, defects and all other scattering. The mean free path is ρλ over the resistivity, averaged over three axes.", "doubts": ["Some of these results are doubtful; see the notes after them."], "by_method": {"r²SCAN": {"Hall_coefficient_1e-10_m3_C": 0.559, "resistivity_uohm_cm": 9.05, "mean_free_path_nm": 9.15, "Hall_mobility_cm2_V_s": 6.2, "cell_lengths_A": [6.294, 6.294, 6.294]}, "RPBE": {"Hall_coefficient_1e-10_m3_C": 0.383, "resistivity_uohm_cm": 10.2, "mean_free_path_nm": 8.46, "Hall_mobility_cm2_V_s": 3.8, "cell_lengths_A": [6.413, 6.413, 6.413]}}, "no_result": {"PBEsol": "Its harmonic phonons have imaginary modes, of up to 0.58i meV, beside which the scattering has no converged value."}, "the_resistivity's_lab_check": "This method missed its lab check. At room temperature the main method differed from the measured phonon-limited resistivities of 10 compounds by a factor of 1.6 on average (7 too low). Studies of one compound can differ by 70%. It differed from 16 less certain values, most of which include defects' resistance, by a factor of 1.9 on average (15 too low).", "notes_on_the_results": {"doubts": ["In r²SCAN the program warned that its phonons hadn't converged with their meshes."]}}, "Hall_coefficient_at_295_K_for_assumed_scattering_1e-10_m3_C": {"r²SCAN": {"equal_mean_free_paths": 0.056, "equal_relaxation_times": 0.232}, "PBEsol": {"equal_mean_free_paths": 0.051, "equal_relaxation_times": 0.248}, "LAK": {"equal_mean_free_paths": 0.075, "equal_relaxation_times": 0.261}, "HSE06": {"equal_mean_free_paths": 0.061, "equal_relaxation_times": 0.22}, "r²SCAN with spin–orbit coupling": {"equal_mean_free_paths": 0.055, "equal_relaxation_times": 0.24}}, "its_mean_for_equal_paths": {"sign": "All 5 methods with a value have it positive, though they share that assumption.", "range_across_methods_1e-10_m3_C": 0.024, "as_percent_of_their_mean_size": 40.0}, "from_that_mean": {"r²SCAN": {"sign": "as of holes", "Hall_density_1e22_per_cm3": 112.0, "Hall_density_per_atom": 17.4, "Hall_mobility_for_each_nm_of_path_cm2_V_s": 0.0675}, "PBEsol": {"sign": "as of holes", "Hall_density_1e22_per_cm3": 124.0, "Hall_density_per_atom": 19.3, "Hall_mobility_for_each_nm_of_path_cm2_V_s": 0.0609}, "LAK": {"sign": "as of holes", "Hall_density_1e22_per_cm3": 83.2, "Hall_density_per_atom": 13.0, "Hall_mobility_for_each_nm_of_path_cm2_V_s": 0.0908}, "HSE06": {"sign": "as of holes", "Hall_density_1e22_per_cm3": 103.0, "Hall_density_per_atom": 16.0, "Hall_mobility_for_each_nm_of_path_cm2_V_s": 0.0732}, "r²SCAN with spin–orbit coupling": {"sign": "as of holes", "Hall_density_1e22_per_cm3": 114.0, "Hall_density_per_atom": 17.7, "Hall_mobility_for_each_nm_of_path_cm2_V_s": 0.0662}}, "by_band_in_r²SCAN_for_equal_paths": {"about": "The bands near the Fermi level, upwards in energy, but for those with next to no part. Two that a screw axis sticks together on a face of the zone count as one.", "bands": [{"percent_of_the_conductivity": 21.1, "part_of_the_mean_Hall_coefficient_1e-10_m3_C": 0.488}, {"percent_of_the_conductivity": 46.3, "part_of_the_mean_Hall_coefficient_1e-10_m3_C": 0.096}, {"percent_of_the_conductivity": 32.7, "part_of_the_mean_Hall_coefficient_1e-10_m3_C": -0.529}]}, "magnetoresistance": {"about": "The rise of the resistivity in a field, in % and to no finer than 0.001, for equal paths. It depends only on the field times the path. A mean is over fields and currents along x, y and z. These values have no lab check.", "transverse_mean": {"r²SCAN": {"100 T nm": 0.79, "1000 T nm": 21.0}, "PBEsol": {"100 T nm": 0.77, "1000 T nm": 21.0}, "LAK": {"100 T nm": 0.76, "1000 T nm": 21.0}, "HSE06": {"100 T nm": 0.73, "1000 T nm": 21.0}, "r²SCAN with spin–orbit coupling": {"100 T nm": 0.75, "1000 T nm": 21.0}}, "longitudinal_mean": {"r²SCAN": {"100 T nm": 0.13, "1000 T nm": 4.3}, "PBEsol": {"100 T nm": 0.13, "1000 T nm": 4.3}, "LAK": {"100 T nm": 0.13, "1000 T nm": 4.3}, "HSE06": {"100 T nm": 0.13, "1000 T nm": 4.4}, "r²SCAN with spin–orbit coupling": {"100 T nm": 0.13, "1000 T nm": 4.4}}}, "Fermi_surface": {"r²SCAN": {"rho_lambda_1e-16_ohm_m2": 8.28, "mean_speed_1e5_m_s": 9.8, "ballistic_conductance_1e15_S_m2": {"(001)": 0.908, "(110)": 0.899, "(111)": 0.917}}, "PBEsol": {"rho_lambda_1e-16_ohm_m2": 8.29, "mean_speed_1e5_m_s": 9.14, "ballistic_conductance_1e15_S_m2": {"(001)": 0.908, "(110)": 0.898, "(111)": 0.914}}, "LAK": {"rho_lambda_1e-16_ohm_m2": 8.27, "mean_speed_1e5_m_s": 10.0, "ballistic_conductance_1e15_S_m2": {"(001)": 0.907, "(110)": 0.9, "(111)": 0.92}}, "HSE06": {"rho_lambda_1e-16_ohm_m2": 8.3, "mean_speed_1e5_m_s": 11.4, "ballistic_conductance_1e15_S_m2": {"(001)": 0.904, "(110)": 0.895, "(111)": 0.916}}, "r²SCAN with spin–orbit coupling": {"rho_lambda_1e-16_ohm_m2": 8.3, "mean_speed_1e5_m_s": 9.72, "ballistic_conductance_1e15_S_m2": {"(001)": 0.905, "(110)": 0.897, "(111)": 0.915}}}, "at_0_K": {"Hall_coefficient_1e-10_m3_C": {"r²SCAN": {"equal_mean_free_paths": 0.056, "equal_relaxation_times": 0.231}}, "largest_change_of_a_component_with_finer_meshes_and_sheets_in_r²SCAN": {"equal_mean_free_paths": {"1e-10_m3_C": 0.0, "percent_of_the_largest_component": 0.4}, "equal_relaxation_times": {"1e-10_m3_C": 0.0, "percent_of_the_largest_component": 0.0}}}, "copper_calculated_likewise": {"Hall_coefficient_at_295_K_1e-10_m3_C": {"with_the_phonons'_scattering": {"r²SCAN": -0.399, "PBEsol": -0.389, "RPBE": -0.477}, "equal_mean_free_paths": {"r²SCAN": -0.357, "PBEsol": -0.358, "LAK": -0.35, "HSE06": -0.375}, "equal_relaxation_times": {"r²SCAN": -0.452, "PBEsol": -0.453, "LAK": -0.444, "HSE06": -0.472}}, "transverse_magnetoresistance_at_100_T_nm_percent": {"r²SCAN": 0.027, "PBEsol": 0.027, "LAK": 0.027, "HSE06": 0.028}}, "structure_in_r²SCAN": {"conventional_cell": {"lengths_A": [6.2938, 6.2938, 6.2938], "angles_deg": [90.0, 90.0, 90.0]}, "primitive_vectors_A": [[0.0, 3.1469, 3.1469], [3.1469, 0.0, 3.1469], [3.1469, 3.1469, 0.0]], "fractional_sites": [["Li", 0.0, 0.0, 0.0], ["Pd", 0.25, 0.25, 0.25], ["Pd", 0.75, 0.75, 0.75], ["Sn", 0.5, 0.5, 0.5]]}, "notes_on_the_results": {"doubts": ["Its lattice has imaginary harmonic phonons at 295 K in PBEsol, of up to 0.58i meV. Whether the real crystal keeps this structure wasn't calculated. In PBEsol the program warned that its phonons hadn't converged with their meshes.", "In r²SCAN its bands' parts of the mean Hall coefficient for equal paths nearly cancel, so unequal scattering could change even its sign."]}, "run_times": ["r²SCAN relaxation of the crystal, with a search for lower electronic states, in our DFT code (4 atoms): 21 s on 32 vCPUs (AMD EPYC).", "r²SCAN Fermi sheets at 295 K, with their orbits in a magnetic field, in our DFT code (4 atoms): 81 s on 16 vCPUs (AMD EPYC).", "r²SCAN Fermi sheets at 0 K, with their orbits in a magnetic field, in our DFT code, 2 runs (4 atoms): 16 to 60 s each on 16 vCPUs (AMD EPYC 9755, Intel Xeon).", "PBEsol Fermi sheets at 295 K, with their orbits in a magnetic field, in our DFT code (4 atoms): 74 s on 16 vCPUs (Intel Xeon).", "LAK Fermi sheets at 295 K, with their orbits in a magnetic field, in our DFT code (4 atoms): 62 s on 16 vCPUs (AMD EPYC).", "HSE06 Fermi sheets at 295 K, with their orbits in a magnetic field, in our DFT code (4 atoms): 112 s on 16 vCPUs (Intel Xeon).", "r²SCAN with spin–orbit coupling Fermi sheets at 295 K, with their orbits in a magnetic field, in our DFT code (4 atoms): 164 s on 16 vCPUs (Intel Xeon).", "r²SCAN phonons and their Hall coefficient, in our DFT code (4 atoms): 836 s on 32 vCPUs (AMD EPYC).", "PBEsol relaxation of the crystal, with a search for lower electronic states, in our DFT code (4 atoms): 92 s on 32 vCPUs (Intel Xeon).", "PBEsol phonons and their Hall coefficient, in our DFT code (4 atoms): 893 s on 32 vCPUs (Intel Xeon).", "RPBE relaxation of the crystal, with a search for lower electronic states, in our DFT code (4 atoms): 17 s on 32 vCPUs (AMD EPYC).", "RPBE phonons and their Hall coefficient, in our DFT code (4 atoms): 430 s on 32 vCPUs (AMD EPYC)."]}